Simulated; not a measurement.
{"formula": "KBiS2", "space_group": "R-3m", "property": "point defect", "of": {"defect": "S vacancy"}, "method": {"name": "HSE06 supercell at one k-point, with the atoms held where r²SCAN+rVV10 left them after a search in PBEsol, and corrected for its size", "program": "VASP 6.6.1, with our DFT code for the band gap and the permittivities, and pydefect 0.10.1 for the correction", "known_error": "Seven anion vacancies' levels were 0.5 eV from measured ones on average."}, "notes": ["Charges from +2 to 0 were calculated, in a supercell of 48 atoms whose images lie 11.3 Å apart. There, at one mean-value k-point, away from Γ, VASP relaxed six defect structures with PBEsol, and then, with r²SCAN+rVV10, the best at each charge that the defect held. A relaxation stops, often at its first step in the second functional, once it is predicted to gain under 4 meV more in the first or 8 meV in the second, and that gain is counted. One that runs out of steps may have up to 50 meV left. The size correction (after Kumagai and Oba) uses a static permittivity of 8 to 60 by axis.", "The remaining notes are on the crystal's structure and ground state.", "Without spin–orbit coupling, the gap in r²SCAN+rVV10 of a compound of Pb, Bi or Po can be far wider than the real one, as it is in PbTe and Bi₂Te₃.", "With spin–orbit coupling a gap in r²SCAN+rVV10 is usually too narrow, so it needn't be nearer the real one than the gap without."], "caution": "Some of these results are doubtful; see the notes after them.", "values": {"host_band_gap_eV": 2.14, "stable_charges": [2, 0], "further_charges_may_be_stable": true, "transition_levels": [{"charges": "+2/0", "above_valence_band_eV": 1.55, "below_conduction_band_eV": 0.59}]}, "structure": {"cell": {"a": 4.105, "c": 22.032}, "sites": [["K", "3a", 0, 0, 0], ["Bi", "3b", 0, 0, 0.5], ["S", "6c", 0, 0, 0.2382]], "relaxed_in": "r²SCAN+rVV10", "starting_structure": "a measured one from the Crystallography Open Database"}, "ground_state": {"method": "r²SCAN+rVV10", "program": "our DFT code", "energy_above_hull_meV_per_atom": 0, "magnetic_order": "none"}, "notes_on_the_results": {"notes": ["VASP then ran HSE06 on three of the defect's structures and on the perfect cell, with the atoms held. Those are the states that were stable in r²SCAN or might become so, and the hybrid hasn't tested any other charge. The valence-band top is the perfect cell's highest level, moved by r²SCAN's step from its k-point to the true top, and the gap of 2.1 eV is HSE06's by our DFT code. These values leave out spin–orbit coupling, which narrows the ground state's gap by 0.55 eV.", "As the Fermi level rises through the gap, the defect's charge goes from +2 to 0. (+2/0) lies 1.55 eV above the valence-band top and 0.59 eV below the conduction-band bottom. It takes more than one electron at once, but there the charge +1 lies 0.06 eV higher, so near that a negative U isn't shown. No negative state was found to be stable in the gap.", "Counting from the valence-band top, the study from r²SCAN+rVV10's energies, in the same gap, has (+2/0) at 1.41 eV.", "At a charge of +2, its 3 nearest Bi (at first 2.85 Å away) move about 0.15 Å outwards, and its 3 nearest K (at first 3.16 Å away) move about 0.1 Å outwards. At a charge of 0, its 3 nearest Bi (at first 2.85 Å away) move about 0.15 Å inwards, and its 3 nearest K (at first 3.16 Å away) move about 0.05 Å outwards.", "No run was made at a negative charge, since the search stops where PBEsol shows no level of the defect's own for more electrons, so such a state isn't ruled out.", "The remaining notes are on the crystal's structure and ground state.", "Learned potentials relaxed some other structures of this formula and put them higher, and DFT didn't calculate them, so one may still be lower."]}, "run_times": {"this_property": ["Our DFT code, r²SCAN single point, 2 runs (4 atoms): 4 s (100 k-points) and 6 s (392 k-points) on 4 vCPUs (AMD EPYC).", "Our DFT code, r²SCAN single point with band energies, 4 runs (4 atoms, 100 k-points): from 4 s (bands at 15 k-points) to 7 s (bands at 69 k-points) on 4 vCPUs (AMD EPYC), summing to 22 s.", "Our DFT code, HSE06 single point with band energies (4 atoms, 100 k-points, bands at 5 k-points): 34 s on 16 vCPUs (AMD EPYC).", "Our DFT code, r²SCAN single point with band energies (4 atoms, 196 k-points, bands at 4 k-points): 7 s on 4 vCPUs (AMD EPYC).", "Our DFT code, r²SCAN DFPT Γ-point phonons, permittivity and Born charges with their ground state (4 atoms, 196 k-points, further k-points of its own for the field's response): 22 s on 4 vCPUs (AMD EPYC).", "Our DFT code, r²SCAN DFPT Γ-point phonons with their ground state (4 atoms, 578 k-points): 13 s on 16 vCPUs (AMD EPYC).", "pydefect, finite-size charge corrections, 8 runs: 2 to 3 s each on 4 vCPUs, summing to 17 s.", "Its runs, timed or not, include those on the perfect crystal, and the semilocal search for the defect's structures."]}}